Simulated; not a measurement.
{"material": "amorphous SiO₂/largely crystalline HfO₂ with an oxide layer of 50% Ca and 50% Sn", "family": "dipole layers between amorphous silica and largely crystalline hafnia", "design": {"dopant": "Sn", "codopant": "Ca", "share": 50}, "added_cations_1e14_per_cm2": {"Ca": 3.63, "Sn": 3.63}, "method": "Learned potentials made this structure. NEP89 quenched the two films, and PET-MAD relaxed them, and then, with every mass set to 25 u, melted the middle of the stack at 5000 K, held it at 3200 K for 4.5 ps, cooled it to 1400 K in 9 ps and then to 100 K, and relaxed it. r²SCAN at 500 eV (PAW, Γ point, dipole correction) then relaxed it for up to 12 steps, towards 0.12 eV/Å. Atoms tagged 0 stayed where the potentials put them, and those tagged 2 moved as one body. The undoped stacks' and crystalline oxides' values were calculated beforehand in the DFT code, with the same PAW files. A threshold shift is the vacuum step of a blank, which is the same stack with a layer of HfO₂, less this stack's.", "check_against_measurements": "This method missed its check: for six elements, differences between mean shifts were 0.32 V off, where 0.25 was allowed and predicting no change gives 0.44. That supports a large change's direction, and not its size. The other quantities are unchecked. No measured shift was compared for Ca. No measured shift was compared for Sn.", "limits": "There is no silicon channel, gate metal or fixed charge, and the layer was put at the interface by hand. The potentials have no explicit long-range electrostatics. PET-MAD's energies favour large dipoles more than r²SCAN's do, so it probably exaggerates differences between layers. The slab's free faces can set its gap. The melt's height is fixed by an assumed volume for each oxide, which the added thickness mostly repeats.", "note": "This is one small glass. Its step scatters from glass to glass by 0.6 to 1.2 V, depending on the layer, so only the mean of many is a prediction. A state's shares are as the DFT code divides it among the atoms, and another division would give other shares.", "zero_of_the_shifts": "The blank only adds HfO₂ to HfO₂, which should shift nothing, yet its vacuum step lies 0.26 ± 0.05 V from that of the stack with no layer, for an unknown cause. So the zero of these shifts is unsure by about that much, and those from the blank were mostly more negative than the measured ones.", "threshold_shift_of_all_cells_V": {"mean": -0.522, "standard_error": 0.074, "cells": 123, "mean_from_the_stack_with_no_layer": -0.273}, "r2SCAN": {"vacuum_step_hafnia_less_silica_eV": -1.285, "slab_gap_eV": 3.069, "highest_filled_state_shares": {"O": 0.94, "Si": 0.0, "Hf": 0.06, "Sn": 0.0, "Ca": 0.0}, "lowest_empty_state_shares": {"O": 0.58, "Si": 0.02, "Hf": 0.05, "Sn": 0.33, "Ca": 0.02}, "threshold_shift_V": -0.395, "largest_force_left_eV_per_angstrom": 0.049, "dopants": {"Ca": {"effective_coordination_number": 4.8, "oxygen_bond_angstrom": 2.373, "share_of_its_oxygens_on_Si": 0.63, "share_of_its_oxygens_on_Hf": 0.53}, "Sn": {"effective_coordination_number": 4.81, "oxygen_bond_angstrom": 2.016, "share_of_its_oxygens_on_Si": 0.56, "share_of_its_oxygens_on_Hf": 0.38}}, "Si_O_Si_bridges": 40, "oxygens_on_one_Si": 16, "O_O_bonds": 0}, "structure_from_the_learned_potentials": {"cell_angstrom": [10.5, 10.5, 29.0], "elements": "O O Si O O Si O Si Si O O O Si O O O O O O O O O O Si O O O O O Si Si O Si Si O O O O Si O O O O Si Si O Si Si Si O O Si Si O Si O O O Si O O O Si O Si O O Si O O O Si O O Hf O O O Hf O Hf O O O O O O Hf O O Hf O O O O O Hf O Hf O Hf O Hf O Hf Hf O Hf Hf Hf O Hf O O Hf O O Hf O Hf O Hf O O O O O O O O Hf Hf O Hf O O O O Hf O Hf O O O O Sn O Ca O Sn Sn Sn Ca Ca O O O O Ca O O O O O", "tags": "10111001000001111011110001100110010111100010001010000010110100100001101012122121121112211211112112221122221222212121212211221221111211122221121211111111111111111111", "positions_angstrom": [[6.819, 7.738, 11.485], [4.267, 9.809, 8.787], [2.102, 1.487, 11.784], [10.423, 6.175, 14.489], [0.63, 2.182, 11.644], [1.011, 0.326, 6.74], [6.202, 9.382, 6.866], [7.945, 0.309, 12.132], [4.406, 6.244, 7.208], [1.91, 1.123, 5.638], [3.037, 5.492, 7.599], [6.726, 3.792, 5.179], [10.164, 8.204, 6.627], [1.208, 6.524, 9.863], [8.404, 9.764, 10.949], [4.142, 9.186, 11.835], [9.146, 3.917, 11.012], [7.624, 4.59, 7.597], [2.098, 9.115, 10.306], [8.926, 0.325, 13.376], [3.078, 2.44, 12.714], [2.772, 1.115, 10.293], [8.337, 10.475, 7.857], [10.288, 6.881, 9.168], [7.386, 8.302, 8.905], [2.028, 4.073, 9.397], [6.393, 0.032, 12.555], [5.408, 3.419, 7.46], [9.9, 5.67, 8.162], [2.546, 9.144, 11.876], [7.178, 8.634, 15.881], [10.489, 1.35, 7.445], [3.357, 1.663, 6.165], [1.95, 5.259, 10.533], [8.288, 2.269, 6.525], [2.892, 5.176, 13.808], [3.398, 5.631, 11.211], [4.568, 6.985, 13.448], [7.922, 8.262, 10.445], [9.252, 4.658, 5.675], [2.946, 2.609, 7.446], [0.332, 9.541, 6.014], [1.424, 9.024, 15.27], [2.288, 4.052, 7.774], [7.985, 3.82, 6.207], [8.599, 2.178, 9.161], [8.012, 2.97, 10.392], [4.647, 9.438, 7.246], [2.772, 10.239, 9.341], [0.233, 6.815, 5.992], [1.908, 10.267, 7.964], [6.268, 4.406, 8.45], [8.918, 1.454, 7.763], [4.84, 5.424, 5.842], [10.311, 4.641, 14.813], [10.433, 8.205, 8.241], [1.977, 7.979, 12.862], [6.645, 3.773, 9.917], [7.622, 9.087, 7.52], [9.214, 7.239, 10.347], [4.16, 0.255, 6.393], [5.475, 5.844, 8.417], [10.414, 3.606, 11.987], [4.175, 7.852, 6.999], [10.364, 5.351, 6.63], [8.543, 8.26, 6.467], [1.026, 4.237, 6.773], [4.052, 5.52, 12.717], [4.492, 9.498, 14.604], [4.233, 2.712, 5.249], [7.615, 1.877, 11.53], [5.255, 3.833, 5.864], [3.11, 5.436, 18.6], [6.637, 0.647, 23.761], [4.199, 0.75, 18.851], [6.64, 4.147, 23.771], [1.385, 0.645, 23.762], [5.631, 0.521, 20.198], [2.681, 9.388, 23.392], [8.695, 8.218, 16.405], [6.733, 5.719, 19.706], [9.407, 2.395, 22.002], [0.402, 2.437, 18.127], [9.121, 4.284, 15.911], [6.949, 10.257, 15.962], [9.078, 7.647, 23.814], [6.685, 5.894, 21.809], [4.466, 3.993, 18.128], [8.167, 9.934, 18.745], [6.682, 9.397, 21.804], [1.449, 6.052, 19.569], [4.984, 9.394, 18.33], [0.019, 6.074, 18.091], [0.246, 7.735, 20.126], [6.686, 2.404, 21.807], [0.638, 4.192, 20.075], [9.546, 3.968, 17.844], [1.433, 5.891, 21.809], [2.684, 2.391, 23.395], [6.637, 7.648, 23.763], [6.57, 9.247, 19.684], [5.39, 4.224, 20.049], [7.933, 9.394, 23.388], [4.153, 9.39, 22.002], [0.019, 0.645, 22.288], [7.934, 2.393, 23.392], [5.424, 7.492, 20.064], [7.934, 5.894, 23.394], [2.682, 5.889, 23.397], [0.019, 7.644, 22.288], [3.827, 7.641, 23.819], [5.205, 0.75, 15.659], [3.832, 4.139, 23.821], [0.11, 0.692, 20.049], [5.268, 7.641, 22.292], [7.169, 8.134, 14.305], [4.156, 5.892, 22.009], [9.519, 0.778, 18.156], [1.385, 7.641, 23.764], [0.022, 4.144, 22.292], [3.218, 2.664, 18.934], [1.55, 9.465, 19.629], [9.078, 0.642, 23.813], [9.405, 9.395, 21.996], [6.089, 7.764, 16.671], [3.826, 0.636, 23.815], [1.436, 2.401, 21.808], [2.67, 7.859, 19.184], [8.392, 2.295, 17.613], [3.017, 1.45, 15.399], [4.372, 7.389, 18.03], [5.273, 4.144, 22.296], [3.549, 7.106, 16.233], [1.494, 2.296, 19.788], [2.532, 10.443, 17.827], [4.158, 2.394, 22.008], [1.432, 9.392, 21.805], [9.081, 4.142, 23.815], [5.267, 0.642, 22.289], [7.872, 7.495, 19.424], [9.446, 7.84, 18.272], [1.389, 4.144, 23.77], [10.167, 0.727, 16.183], [9.406, 5.894, 22.005], [1.007, 4.746, 11.738], [5.739, 8.681, 12.901], [1.086, 3.796, 15.452], [8.428, 1.807, 15.069], [1.912, 0.04, 12.502], [3.034, 8.033, 14.59], [2.877, 3.411, 14.727], [1.56, 0.261, 16.147], [9.909, 8.275, 14.242], [5.43, 2.356, 12.436], [5.289, 4.543, 12.93], [0.197, 9.412, 18.092], [5.118, 1.81, 17.408], [8.261, 4.707, 19.087], [5.562, 5.816, 15.369], [2.703, 0.552, 20.24], [5.655, 5.687, 17.909], [6.034, 2.032, 14.564], [9.87, 3.653, 13.518], [4.199, 4.078, 16.098]]}, "structure_after_r2SCAN": {"cell_angstrom": [10.5, 10.5, 29.0], "elements": "O O Si O O Si O Si Si O O O Si O O O O O O O O O O Si O O O O O Si Si O Si Si O O O O Si O O O O Si Si O Si Si Si O O Si Si O Si O O O Si O O O Si O Si O O Si O O O Si O O Hf O O O Hf O Hf O O O O O O Hf O O Hf O O O O O Hf O Hf O Hf O Hf O Hf Hf O Hf Hf Hf O Hf O O Hf O O Hf O Hf O Hf O O O O O O O O Hf Hf O Hf O O O O Hf O Hf O O O O Sn O Ca O Sn Sn Sn Ca Ca O O O O Ca O O O O O", "tags": "10111001000001111011110001100110010111100010001010000010110100100001101012122121121112211211112112221122221222212121212211221221111211122221121211111111111111111111", "positions_angstrom": [[6.756, 7.534, 11.382], [4.267, 9.809, 8.787], [1.954, 1.249, 11.758], [10.23, 5.818, 14.558], [0.516, 1.981, 11.548], [1.011, 0.326, 6.74], [6.202, 9.382, 6.866], [7.793, 0.152, 12.08], [4.406, 6.244, 7.208], [1.91, 1.123, 5.638], [3.037, 5.492, 7.599], [6.726, 3.792, 5.179], [10.164, 8.204, 6.627], [1.175, 6.457, 9.896], [8.355, 9.624, 10.95], [4.051, 8.953, 11.728], [8.976, 3.748, 11.146], [7.624, 4.59, 7.597], [2.046, 8.983, 10.197], [8.766, 0.264, 13.309], [2.899, 2.175, 12.735], [2.746, 0.986, 10.322], [8.337, 10.475, 7.857], [10.288, 6.881, 9.168], [7.386, 8.302, 8.905], [1.931, 3.994, 9.358], [6.262, -0.244, 12.477], [5.408, 3.419, 7.46], [9.9, 5.67, 8.162], [2.454, 8.902, 11.777], [6.951, 8.151, 15.762], [10.489, 1.35, 7.445], [3.357, 1.663, 6.165], [1.837, 5.128, 10.524], [8.288, 2.269, 6.525], [2.812, 4.85, 13.755], [3.317, 5.369, 11.162], [4.488, 6.642, 13.328], [7.884, 8.145, 10.429], [9.252, 4.658, 5.675], [2.946, 2.609, 7.446], [0.332, 9.541, 6.014], [1.283, 8.58, 15.099], [2.288, 4.052, 7.774], [7.985, 3.82, 6.207], [8.599, 2.178, 9.161], [7.885, 2.851, 10.399], [4.647, 9.438, 7.246], [2.755, 10.153, 9.328], [0.233, 6.815, 5.992], [1.908, 10.267, 7.964], [6.268, 4.406, 8.45], [8.918, 1.454, 7.763], [4.84, 5.424, 5.842], [10.18, 4.28, 14.867], [10.433, 8.205, 8.241], [1.913, 7.665, 12.673], [6.587, 3.727, 9.896], [7.622, 9.087, 7.52], [9.195, 7.163, 10.337], [4.16, 0.255, 6.393], [5.475, 5.844, 8.417], [10.323, 3.398, 11.976], [4.175, 7.852, 6.999], [10.364, 5.351, 6.63], [8.543, 8.26, 6.467], [1.026, 4.237, 6.773], [3.963, 5.184, 12.647], [4.313, 9.092, 14.483], [4.233, 2.712, 5.249], [7.382, 1.67, 11.401], [5.255, 3.833, 5.864], [2.906, 4.805, 18.412], [6.376, -0.043, 23.544], [3.962, 0.111, 18.683], [6.38, 3.456, 23.554], [1.125, -0.045, 23.545], [5.397, -0.145, 20.003], [2.421, 8.697, 23.176], [8.458, 7.704, 16.28], [6.524, 5.067, 19.511], [9.147, 1.705, 21.785], [0.252, 1.702, 17.874], [8.978, 3.782, 15.889], [6.69, 9.762, 15.923], [8.818, 6.957, 23.597], [6.425, 5.203, 21.593], [4.276, 3.347, 17.983], [7.934, 9.282, 18.598], [6.421, 8.707, 21.587], [1.237, 5.404, 19.363], [4.712, 8.753, 18.152], [-0.185, 5.432, 17.901], [0.001, 7.066, 19.921], [6.426, 1.713, 21.591], [0.359, 3.504, 19.77], [9.434, 3.339, 17.821], [1.173, 5.201, 21.593], [2.423, 1.701, 23.178], [6.377, 6.958, 23.546], [6.32, 8.586, 19.483], [5.181, 3.561, 19.85], [7.673, 8.703, 23.171], [3.893, 8.699, 21.785], [-0.241, -0.045, 22.071], [7.674, 1.703, 23.175], [5.179, 6.825, 19.861], [7.674, 5.204, 23.178], [2.422, 5.198, 23.18], [-0.242, 6.954, 22.072], [3.567, 6.951, 23.603], [5.01, 0.314, 15.513], [3.571, 3.449, 23.605], [-0.132, 0.013, 19.84], [5.008, 6.951, 22.075], [7.044, 7.812, 14.154], [3.896, 5.201, 21.792], [9.28, 0.101, 17.954], [1.125, 6.95, 23.548], [-0.238, 3.454, 22.075], [3.011, 2.039, 18.807], [1.306, 8.802, 19.43], [8.818, -0.049, 23.596], [9.145, 8.705, 21.779], [5.885, 7.187, 16.476], [3.566, -0.054, 23.598], [1.176, 1.711, 21.592], [2.422, 7.198, 18.994], [8.227, 1.706, 17.497], [2.788, 1.039, 15.292], [4.138, 6.745, 17.856], [5.012, 3.453, 22.079], [3.324, 6.578, 16.058], [1.279, 1.596, 19.575], [2.262, 9.886, 17.653], [3.898, 1.703, 21.791], [1.172, 8.702, 21.589], [8.821, 3.452, 23.599], [5.007, -0.049, 22.073], [7.628, 6.839, 19.223], [9.217, 7.183, 18.102], [1.129, 3.454, 23.553], [9.907, 0.065, 15.97], [9.146, 5.204, 21.789], [0.874, 4.573, 11.694], [5.616, 8.379, 12.795], [0.987, 3.512, 15.53], [8.232, 1.504, 15.066], [1.783, -0.222, 12.427], [2.89, 7.587, 14.445], [2.68, 3.049, 14.651], [1.347, -0.176, 15.97], [9.7, 7.893, 14.245], [5.24, 1.984, 12.354], [5.18, 4.176, 12.852], [-0.037, 8.742, 17.902], [4.907, 1.259, 17.305], [8.086, 4.045, 19.011], [5.419, 5.258, 15.224], [2.483, -0.128, 20.07], [5.465, 5.062, 17.721], [5.865, 1.636, 14.487], [9.883, 3.329, 13.529], [4.081, 3.544, 15.945]]}, "run_times": ["melt and quench of 2 cells with the learned potential PET-MAD, 64 runs (164 atoms): 2,916 to 5,098 s each on 4 vCPUs (AMD EPYC, Intel Xeon).", "r²SCAN relaxation, 128 runs (164 atoms): 119 to 1,020 s each on 16 vCPUs (AMD EPYC, Intel Xeon).", "HSE06 single point, 2 runs (164 atoms): 821 to 843 s each on 16 vCPUs (Intel Xeon)."]}